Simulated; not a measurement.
{"formula": "Sr2ScSnO6", "space_group": "Fm-3m", "property": "magnetocrystalline anisotropy and orbital moments", "method": {"name": "r²SCAN with spin–orbit coupling, by second variation with a local stand-in for r²SCAN's exchange–correlation kernel in the spins' response", "program": "dft", "known_error": "On 20 ferromagnetic metals in our tests, given their measured structures and orders, it had the measured easy direction for 15 and the anisotropy constant within a factor of two for 10, but another order can reverse its sign."}, "notes": ["These values belong to the calculated collinear order, which may well not be the real one, and another order would have others.", "The finest k-mesh has 343 points, with 84 empty bands and a smearing of 0.1 eV.", "By its cubic symmetry the crystal has no anisotropy of second order.", "The remaining notes are on the crystal's structure and ground state.", "r²SCAN can give a metal moments that are too large, or that the real one lacks, and can choose the wrong order."], "caution": "The crystal's structure or ground state is in some doubt; see the notes after the results.", "values": {"anisotropy_constant_MJ_per_m3": null}, "structure": {"cell": {"a": 8.17}, "sites": [["Sr", "8c", 0.25, 0.25, 0.25], ["Sc", "4a", 0, 0, 0], ["Sn", "4b", 0.5, 0.5, 0.5], ["O", "24e", 0.2518, 0, 0]], "relaxed_in": "r²SCAN", "starting_structure": "a calculated one from the Alexandria database"}, "ground_state": {"method": "r²SCAN", "program": "dft", "energy_above_hull_meV_per_atom": 78, "magnetic_order": "ferromagnetic"}, "notes_on_the_results": {"notes": ["None of the figures below is given as a value, since it is an oxide or a halide that comes out as a metal, which is often false and then spoils the anisotropy.", "Spin–orbit coupling is added to the collinear state by second variation. In r²SCAN the spin moments within atomic spheres are O 0.17 μB. The net spin moment gives μ₀M = 0.08 T.", "Orbital moments within atomic spheres are all under 0.002 μB.", "The remaining notes are on the crystal's structure and ground state.", "The crystal's carriers and moments are those of holes in its anions' p bands. A functional without exact exchange spreads such holes too far, and so can a hybrid on the same symmetric structure. A real crystal would probably trap them, on single anions or in bonds between two, and not be a magnetic metal."]}, "run_times": {"this_property": ["r²SCAN single point with force-theorem magnetic anisotropy (10 atoms, 7×7×7 k-mesh, spin-polarised): 35 s on 4 vCPUs (Intel Xeon)."]}}